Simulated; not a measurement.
{"formula": "Na3Sc3RhO8", "space_group": "R-3m", "property": "altermagnetism and spin splitting", "method": {"name": "r²SCAN", "program": "dft", "known_error": "Its classing of a given order agreed with a second analysis for all 137 antiferromagnets in our tests, so it is as sure as the calculated order and structure."}, "notes": ["These values belong to the calculated collinear order, which may well not be the real one, and another order would have others.", "The remaining notes are on the crystal's structure and ground state.", "r²SCAN can choose the wrong magnetic order, or give one to a crystal that really has none."], "caution": "The crystal's structure or ground state is in some doubt; see the notes after the results.", "structure": {"cell": {"a": 6.235, "c": 16.273}, "sites": [["Na", "9d", 0.5, 0, 0.5], ["Sc", "9e", 0.5, 0, 0], ["Rh", "3a", 0, 0, 0], ["O", "6c", 0, 0, 0.2664], ["O", "18h", 0.1598, 0.8402, 0.066]], "relaxed_in": "r²SCAN", "starting_structure": "a calculated one from the Alexandria database"}, "values": {"is_altermagnet": false, "largest_spin_moment_within_a_sphere_μB": 0.58}, "ground_state": {"method": "r²SCAN", "program": "dft", "energy_above_hull_meV_per_atom": 29, "magnetic_order": "antiferromagnetic", "kind_of_order_is_decided_in_this_method": false}, "notes_on_the_results": {"notes": ["In the calculated order, spins are opposed in 2/3 of the Rh–Rh pairs at 6.24 Å and in 1/3 at 6.51 Å. The real crystal's pattern can be another.", "It isn't an altermagnet, since a translation takes one spin's atoms to the other's, which makes the two spins' bands the same at every k-point. None of the orders that were searched is one.", "The remaining notes are on the crystal's structure and ground state.", "The magnetic order is undecided, since the lowest states are too close to rank with confidence.", "In its magnetic order, a distortion strains the crystal by up to 0.6% and shifts atoms by up to 0.03 Å, which is averaged out in the structure that is given.", "Without a U, the gap in r²SCAN of a compound with moments on an open d shell can be several times too narrow.", "The ground state leaves out spin–orbit coupling, which is strong on Rh, and can change or remove the moments, and with them the order and any gap."]}}